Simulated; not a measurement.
{"formula": "Ca3MnAl3Si2", "space_group": "P-62m", "property": "optical response and colour of a metal", "method": {"name": "r²SCAN", "program": "dft", "known_error": "In our tests on 21 metals, its reflectance near 633 nm missed the measured one by 4 percentage points in the median, but by 19 to 28 in copper, TiN and AuAl₂, and in an earlier test by 38 in VN."}, "notes": ["The spectrum is that of independent particles, without local fields or spin–orbit coupling. The free electrons' damping isn't calculated, but taken as 0.1 eV. The transitions between bands are smeared by 0.1 eV, and their lifetimes, which would smooth peaks and dips, are left out.", "A reflectance is a flat surface's at normal incidence, and the colour is that of its mirror reflection in daylight. They and ε are means over polarisations. The film is free-standing and has that mean ε, and the sunlight is AM1.5G. The sphere is far smaller than the wavelength, and a value for a range is a mean over photon energy. The dip is the lowest clear local minimum from 390 to 750 nm, and its place is only rough.", "These are the figures of the magnetic order that is given, and can change much with that order. The plasma energy and colour can be far off if the moments are false.", "The lowest plasmon is taken as the first energy at which ε₁ rises through zero with an ε₂ under 2, or under 5 if that zero is sharp. The strongest peak of energy loss can lie far higher. Over 8 eV ε₁ often grazes zero, so the plasmon can be many eV wide, and another zero could have counted. Its energy hasn't been tested against measurement.", "The remaining notes are on the crystal's structure and ground state.", "r²SCAN can give a metal moments that are too large, or that the real one lacks, and can choose the wrong order."], "values": {"unscreened_plasma_energy_of_free_electrons_eV": 2.6, "least_unscreened_plasma_energy_over_polarisations_eV": 2.37, "polarisation_of_plasmon_and_onset": "across c", "lowest_plasmon_eV": 13.74, "interband_onset_eV": null, "reflectance_percent": {"450 nm": 51, "550 nm": 53, "633 nm": 48, "650 nm": 47}, "permittivity_at_633_nm": {"ε1": 7.8, "ε2": 18}, "dip_in_reflectance": {"wavelength_nm": 660, "reflectance_percent": 47}, "interband_ε2": {"0.5 eV": 23, "0.75 eV": 22, "1 eV": 21, "1.25 eV": 21, "1.5 eV": 24, "2 eV": 19, "3 eV": 16, "5 eV": 6.6}, "colour_CIELAB": {"L*": 77, "a*": -3, "b*": 1, "C*": 3}, "sunlight_absorbed_by_an_opaque_piece_percent": 49, "daylight_through_a_10_nm_film_percent": 21, "width_of_hyperbolic_range_eV": 0.0, "absorption_of_a_small_sphere_in_water_um2_per_um3": {"400 to 700 nm": 13, "700 to 1350 nm": 4.8}, "mean_interband_ε2_from_800_to_2500_nm": 22}, "structure": {"cell": {"a": 6.946, "c": 4.415}, "sites": [["Ca", "3f", 0.4276, 0, 0], ["Mn", "1a", 0, 0, 0], ["Al", "3g", 0.7575, 0, 0.5], ["Si", "2d", "1/3", "2/3", 0.5]], "relaxed_in": "r²SCAN", "starting_structure": "a calculated one from the Alexandria database"}, "ground_state": {"method": "r²SCAN", "program": "dft", "energy_above_hull_meV_per_atom": 66, "magnetic_order": "ferromagnetic"}, "notes_on_the_results": {"notes": ["The free electrons' plasma energy is 2.60 eV (2.7 across c and 2.4 along c). The plasmon is given for light polarised across c, where the crystal conducts best. That polarisation's ε₁ first rises through zero at 0.58 eV, but with an ε₂ of 30 that is too damped to count as a plasmon. The lowest zero that is sharp, or has little loss, is the plasmon at 13.74 eV.", "Up to 8 eV, the mean ε₂ of the transitions between bands has local peaks of 25 at 1.4 eV and 23 at 2.2 eV. For light polarised across c, the ε₂ of the transitions between bands is already over 1 at 0.3 eV, the lowest energy that is looked at, so no onset is given. A clear window, in which it stays under 1 just above the plasmon, is looked for only where the plasmon lies under 5 eV.", "At 633 nm, depending on the polarisation, it reflects 46% across c and 51% along c, a contrast of 5 points.", "The absorption of a small sphere of it in water has no strong, clear peak between 0.5 and 5 eV, but rises to 79 μm² per μm³ by 5 eV. The sphere's plasmon needs ε₁ near −3.5 and a small ε₂.", "From 2.70 eV to 4.42 eV, ε₁ is negative for one polarisation and positive for another, and that is the widest of several such stretches. But to count as hyperbolic it has to be larger in size than ε₂ in both, and no such range is 0.05 eV wide. Within that stretch it comes nearest at 3.80 eV, where ε is −6.3 + 12i across c and 3.4 + 8.5i along c."]}, "run_times": {"this_property": ["r²SCAN single point with independent-particle optics (9 atoms, 528 k-points, 107 bands, k·p interpolation between the k-points, spin-polarised): 2.3 min on 4 vCPUs (AMD EPYC)."]}}